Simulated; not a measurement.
{"material": "amorphous Ge₂₆Si₁₈Se₃₇Te₁₉", "nominal_atomic_percent": {"Ge": 26.0, "Se": 37.0, "Si": 18.0, "Te": 19.0}, "how_its_cells_were_made": "A learned potential (a NEP) cooled 6 melts of about 100 atoms (starting temperature 1200 K) at 0.7 K/ps, under 0.3 GPa, and another, PET-MAD, annealed them. VASP, in r²SCAN+rVV10 without spin, then relaxed each glass's atoms and volume at 0 K. The melts were cooled under a load, which was chosen to bring six trial glasses near their measured densities. So fast a quench leaves more disorder than a real glass has, and the composition may really crystallise or unmix.", "cell": "Number 5 of 6. One cell's values scatter about the glass's.", "atoms_in_the_cell": {"Ge": 26, "Se": 37, "Si": 18, "Te": 19}, "structure": {"method": "A learned potential's quench, last relaxed in r²SCAN+rVV10 by our DFT code.", "cubic_cell_side_angstrom": 14.454, "positions_angstrom": {"Ge": [[8.31, 9.68, 6.99], [5.46, 12.31, 8.34], [5.46, 4.96, 1.27], [3.41, 13.27, 2.98], [6.18, 6.35, 8.42], [3.22, 8.05, 4.56], [9.17, 10.91, 11.18], [12.1, 2.35, 2.56], [5.73, 12.67, 3.68], [9.41, 12.65, 2.11], [4.07, 10.19, 7.68], [14.06, 5.54, 5.01], [9.8, 3.03, 2.94], [10.52, 9.47, 8.2], [2.58, 12.58, 6.8], [9.92, 0.04, 0.58], [6.74, 9.18, 3.32], [5.13, 2.4, 0.87], [6.07, 8.63, 7.43], [14.12, 13.14, 11.08], [1.86, 13.97, 4.85], [9.37, 2.83, 5.33], [2.04, 8.67, 6.78], [7.52, 13.73, 5.11], [7.74, 4.42, 8.24], [1.9, 1.9, 4.09]], "Se": [[5.0, 10.33, 13.45], [9.75, 13.59, 4.26], [9.04, 10.06, 13.58], [11.3, 1.81, 6.41], [14.39, 8.54, 13.75], [3.81, 13.92, 13.66], [10.13, 3.24, 12.79], [1.52, 11.35, 12.42], [7.21, 9.43, 10.6], [11.0, 10.91, 2.21], [12.41, 11.74, 13.24], [0.33, 11.67, 1.6], [0.17, 3.14, 9.19], [5.6, 12.83, 10.69], [5.49, 6.46, 10.86], [12.1, 0.74, 10.52], [9.36, 5.53, 9.75], [6.15, 1.61, 13.21], [11.65, 7.72, 7.01], [12.81, 6.36, 10.35], [5.38, 10.66, 4.85], [9.61, 5.37, 2.6], [3.9, 5.65, 7.81], [1.89, 6.17, 11.02], [11.34, 6.44, 13.89], [1.04, 0.55, 11.85], [0.15, 2.96, 5.44], [14.37, 9.38, 9.18], [11.6, 11.56, 7.61], [7.2, 5.68, 14.12], [0.54, 6.19, 7.27], [13.28, 4.33, 1.99], [13.81, 3.75, 12.55], [3.94, 2.93, 10.33], [9.35, 13.89, 12.83], [10.66, 9.03, 10.48], [12.49, 7.77, 2.5]], "Si": [[3.5, 0.49, 1.24], [13.4, 7.41, 8.4], [6.67, 4.8, 12.12], [4.96, 3.3, 12.33], [3.26, 11.74, 13.95], [3.68, 5.18, 10.0], [2.6, 11.31, 1.72], [10.09, 1.27, 11.67], [8.65, 3.92, 11.13], [11.08, 10.3, 0.01], [5.38, 10.62, 11.19], [0.03, 4.86, 10.66], [11.61, 5.85, 1.63], [12.34, 8.31, 0.26], [12.85, 1.58, 4.74], [13.79, 10.96, 7.6], [13.97, 2.02, 11.1], [14.38, 10.81, 13.96]], "Te": [[3.78, 3.67, 4.47], [6.98, 11.99, 1.5], [2.05, 5.71, 3.61], [0.39, 13.16, 8.33], [8.16, 1.72, 1.52], [8.89, 5.26, 6.01], [7.11, 1.69, 5.96], [9.12, 9.29, 4.62], [4.37, 0.01, 7.36], [3.31, 8.9, 2.01], [8.4, 1.72, 9.85], [3.4, 9.57, 10.12], [3.38, 4.22, 14.09], [13.67, 13.68, 4.47], [5.7, 7.19, 5.07], [0.34, 10.22, 5.4], [1.27, 1.71, 1.55], [12.41, 0.65, 0.67], [7.98, 12.36, 7.42]]}}, "density": {"method": "The volume that VASP's r²SCAN+rVV10 gave after the learned potential's quench.", "known_error": "It was about 4% under the measured density in 32 chalcogenide glasses and films.", "g_per_cm3": 4.26}, "thermal_conductivity": {"method": "Calculated by the harmonic theory of Allen and Feldman, in r²SCAN+rVV10 without spin, by our plane-wave PAW DFT code. That relaxed the cell's atoms again at its volume, to 0.003 eV/Å, and found its force constants by perturbation theory, at 300 eV and Γ. They were interpolated to 4×4×4 wavevectors, with the long-ranged forces of the Born charges. A mode's diffusivity sums its couplings to the others by the heat flux, and we gave that sum's delta function a Gaussian's standard deviation of 0.44 meV, which is four spacings of the lower half of the modes. The modes have Bose–Einstein statistics, and the structure is frozen at every temperature. Anharmonicity, the long free paths of sound waves, any electrons' heat and a film's interfaces are left out.", "known_error": "It usually reads low, and it failed its check on changes. For about 35 chalcogenide glasses and films at room temperature, it gave a median of about 0.75 of the measured value, and 0.6 to 1.15 for eight in ten. Most bulk selenides read about 0.7, as did Ge₂Sb₂Te₅, the best-measured film, while one laboratory's films and two Te-rich glasses mostly read high. It followed the changes among bulk Ge–Ga–Se glasses, but among like tellurides it did worse than assuming none. Other temperatures are unchecked, and many such glasses soften or crystallise below 600 K.", "at_300_k_w_per_m_k": 0.15, "along_x_y_and_z_at_300_k_w_per_m_k": [0.173, 0.145, 0.132], "by_temperature_w_per_m_k": {"100 K": 0.135, "150 K": 0.143, "200 K": 0.147, "250 K": 0.149, "300 K": 0.15, "400 K": 0.151, "500 K": 0.152, "600 K": 0.152}}, "dielectric_response": {"method": "Perturbation theory in r²SCAN+rVV10 by our DFT code, on one shifted k-point, with the ions' part from the harmonic modes at Γ. One soft mode can dominate that part in a cell.", "known_error": "These weren't checked against measurements, and defect levels in a quenched cell's gap can inflate them. In 99 chalcogenide cells the electronic constant was a median 6% above that of a method in VASP, and the static one 9%.", "electronic_dielectric_constant": 8.73, "static_dielectric_constant": 12.8, "mean_born_charges_e": {"Ge": 1.57, "Se": -1.58, "Si": 2.17, "Te": -1.12}}, "run_times": ["r²SCAN+rVV10 relaxation, perturbation theory with a field and Allen–Feldman sums in our DFT code (100 atoms): 1,006 s on 16 vCPUs (AMD EPYC)."]}